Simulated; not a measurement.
{"formula": "C6H14CuO8", "space_group": "P2_1/c", "property": "effective masses", "method": {"name": "r²SCAN+rVV10 without spin–orbit coupling or phonons, as the bare bands' conductivity masses, averaged over each edge's carriers at 300 K", "program": "The DFT code and BoltzTraP2 26.3.1"}, "notes": ["A carrier's mass is the harmonic mean over directions.", "The distance to the next band is the least at one k-point, among the states within 0.1 eV of the edge.", "A density-of-states mass is that of one band with both spins which would hold as many carriers.", "The moments are held in their order, which a real crystal may have lost at 300 K. Another order, even of nearly the same energy, can halve or double a heavy mass.", "Values are capped at 50 mₑ. A heavier mass is only rough, and the interpolation's noise can make it far too light.", "Coordinates of k are in the reciprocal axes of the conventional cell.", "The remaining notes are on the crystal's structure and ground state.", "r²SCAN binds monovalent Cu in oxides too weakly against divalent Cu and the metal, by about 0.1 eV for each Cu atom in our test against measurement. So it makes Cu₂O unstable against CuO and Cu, though the real one is stable.", "Without a U, the gap in r²SCAN+rVV10 of a compound with moments on an open d shell can be several times too narrow.", "r²SCAN+rVV10 can choose the wrong magnetic order, or give one to a crystal that really has none."], "caution": "Some of these results are doubtful; see the notes after them.", "values": {"electron_mass_mₑ": 5.5, "electron_masses_by_direction_mₑ": {"at 7° from a": 2.7, "along b": 8.4, "at 7° from the normal to the ab plane": 17}, "electron_density_of_states_mass_mₑ": 3.4, "effective_density_of_conduction_states_at_300_K_per_cm3": 1.6e+20, "conduction_bottom_at": "zone-boundary point k = (0.5, 0, 0)", "distance_to_the_next_conduction_band_of_its_spin_eV": 0.0, "distance_to_the_conduction_bottom_of_the_other_spin_eV": 2.97, "hole_mass_mₑ": "over 50", "hole_masses_by_direction_mₑ": {"at 19° from a": 33, "at 19° from the normal to the ab plane": "over 50", "along b": "over 50"}, "hole_density_of_states_mass_mₑ": 18, "effective_density_of_valence_states_at_300_K_per_cm3": 1.9e+21, "valence_top_at": "zone-boundary point k = (0.5, 0.5, −0.5)", "distance_to_the_next_valence_band_of_its_spin_eV": 0.0, "distance_to_the_valence_top_of_the_other_spin_eV": 0.59}, "structure": {"cell": {"a": 6.817, "b": 9.534, "c": 9.388, "beta": 130.49}, "sites": [["Cu", "2a", 0, 0, 0], ["H", "4e", 0.0642, 0.1019, 0.4329], ["H", "4e", 0.1357, 0.2103, 0.728], ["H", "4e", 0.2549, 0.5549, 0.0331], ["H", "4e", 0.301, 0.0505, 0.7777], ["H", "4e", 0.2861, 0.7176, 0.699], ["H", "4e", 0.3006, 0.6945, 0.5351], ["H", "4e", 0.3342, 0.0779, 0.4449], ["C", "4e", 0.1764, 0.0252, 0.4249], ["C", "4e", 0.1943, 0.1118, 0.8066], ["C", "4e", 0.3743, 0.1446, 0.0141], ["O", "4e", 0.0211, 0.5366, 0.7439], ["O", "4e", 0.1943, 0.6814, 0.5712], ["O", "4e", 0.314, 0.1084, 0.111], ["O", "4e", 0.4198, 0.7078, 0.4182]], "relaxed_in": "r²SCAN+rVV10", "starting_structure": "a measured one from the Crystallography Open Database"}, "ground_state": {"method": "r²SCAN+rVV10", "program": "dft", "energy_above_hull_meV_per_atom": 179, "magnetic_order": "ferromagnetic", "kind_of_order_is_decided_in_this_method": false}, "notes_on_the_results": {"notes": ["Holes, whose edge lies at the zone-boundary point k = (0.5, 0.5, −0.5): 33.3 mₑ at 19° from a, 140 at 19° from the normal to the ab plane and 510 along b, with a harmonic mean of 77. Their density-of-states mass, that of one band with both spins which would hold as many carriers as all their valleys do, is 17.7 mₑ. Two bands of one spin meet at the edge, to within 5 meV. The other spin's edge lies about 0.59 eV lower.", "HSE06 puts the valence top at zone-boundary point k = (0.5, 0, 0), so the holes' masses may differ from these.", "The gap of these bands, 1.39 eV, is well under HSE06's, 4.40, but HSE06 can overstate the gaps of such compounds, so either may be the nearer.", "The remaining notes are on the crystal's structure and ground state.", "Its volume ends 8% smaller than in the measured structure from which it began. The calculation leaves out thermal and zero-point expansion.", "The magnetic order is undecided, since the lowest states are too close to rank with confidence.", "The gap depends on the order: in r²SCAN+rVV10 and on the same k-points, another state, with opposed spins and no net moment, has a gap that is 0.12 eV wider."], "on_the_method": {"known_error": "We have no test on magnets or on crystals of molecules or on bands as narrow as its electrons' and holes', whose masses depend strongly on the functional, and whose real carriers often hop as small polarons."}}, "run_times": {"this_property": ["r²SCAN+rVV10 single point with band energies, 5 runs (58 atoms, 96 k-points, spin-polarised): from 57 s (bands at 40 k-points) to 3.4 min (bands at 320 k-points) on 16 vCPUs (Intel Xeon), summing to 10 min.", "BoltzTraP2, band interpolation and Boltzmann transport (58 atoms, 4 bands, 212 irreducible k-points): 5 s on 4 vCPUs (AMD EPYC).", "Together these used 2.7 vCPU-hours."]}}